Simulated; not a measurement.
{"formula": "Ti2NbAuN", "space_group": "P4/mmm", "property": "magnetic moments under pressure", "method": {"name": "r²SCAN, from cells of slightly less and more volume with the shape and atoms relaxed, at 0 K", "program": "dft", "known_error": "In our tests of r²SCAN on three strongly magnetic metals, the net moment's fall with pressure was within 12% of the measured one in two of them, but three times too small in YFe₂, and in 29 crystals whose d ln m/d ln V was 1 or more, another meta-GGA found no magnetic order in half, and typically differed by a factor of two in the rest."}, "notes": ["The values leave out spin–orbit coupling.", "The remaining notes are on the crystal's structure and ground state.", "r²SCAN can give a metal moments that are too large, or that the real one lacks, and can choose the wrong order."], "caution": "Some of these results are doubtful; see the notes after them.", "structure": {"cell": {"a": 4.123, "c": 4.248}, "sites": [["Ti", "2e", 0, 0.5, 0.5], ["Nb", "1a", 0, 0, 0], ["Au", "1c", 0.5, 0.5, 0], ["N", "1b", 0, 0, 0.5]], "relaxed_in": "r²SCAN", "starting_structure": "a calculated one from the Alexandria database"}, "values": {"log_moment_slope_with_log_volume": 2.08, "hydrostatic_bulk_modulus_GPa": 202}, "ground_state": {"method": "r²SCAN", "program": "dft", "energy_above_hull_meV_per_atom": 62, "magnetic_order": "ferrimagnetic", "kind_of_order_is_decided_in_this_method": false}, "notes_on_the_results": {"notes": ["With 2% less and more volume (steps of 0.02 in ln V), and the shape and atoms relaxed, in the same magnetic order, the pressure changes by +4.22 and −3.87 GPa, which is a bulk modulus of 202 GPa. Each 1% of volume changes a by 0.36% and c by 0.29%.", "The integral of the spin density's size, which is 0.28 μB per atom, changes by −4.15% when squeezed and by +4.19% when stretched, so d ln m/d ln V is 2.08. The net moment changes by −0.030 and +0.027 μB per formula unit.", "Its elastic constants didn't settle whether the structure is mechanically stable, and these results are for it with its symmetry kept.", "The remaining notes are on the crystal's structure and ground state.", "The magnetic order is undecided, since the lowest states are too close to rank with confidence."]}, "run_times": {"this_property": ["r²SCAN relaxation in a fixed cell, 5 runs (10 atoms, 576 k-points, spin-polarised): from 19 s (2 steps) to 37 s (3 steps) on 16 vCPUs (Intel Xeon), summing to 2.3 min."]}}